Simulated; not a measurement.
{"title": "Selective deposition: binding and first reactions of thiophene on amorphous HfO₂ with 6.7 OH per nm²", "series": [{"series": "Selective deposition: thiophene on each surface", "what_changes": "the surface"}, {"series": "Selective deposition: each inhibitor on amorphous HfO₂ with 6.7 OH per nm²", "what_changes": "the inhibitor"}], "method": {"slab": "The slab was cut from a glass that the learned potential PET-MAD-S 1.6 quenched from the melt, and that r²SCAN+rVV10 relaxed to zero stress. Its lower part is held, and carries three split water molecules. That potential placed the water, and annealed the slab, and r²SCAN+rVV10 then chose among several forms. For this record DFT relaxed all but the 49 held atoms of the slab's 105 (Hf₂₈H₁₄O₆₃), in a periodic cell of 11.05 by 10.82 Å at 92° (1.19 nm²) that is 32.5 Å high.", "dft": "Plane-wave PAW DFT, with a cutoff of 540 eV (around which the plane waves fade out), the Γ point alone, Gaussian smearing of 0.01 eV and a dipole correction. Each gas is one molecule in a box, at the same cutoff. Structures were converged on r²SCAN+rVV10's own forces, to 0.03 eV/Å unless a doubt says otherwise, by our optimiser, in which a learned potential only chooses the next point. Each energy is then a single point with a search for lower electronic states, magnetic ones included. The values in HSE06-D3(BJ), optB88-vdW, rev-vdW-DF2 and ωB97M-V are such single points on r²SCAN+rVV10's structures, and not those methods' own minima or saddles.", "search_for_poses": "Poses of the whole molecule were proposed by the learned potential PET-MAD-S 1.6.0 and another learned potential, from 240 starts and by brief heating. DFT relaxed 6 of the lowest. The bound state is the lowest that stayed whole, of those and of the reactions' own starts, and a lower one may exist.", "search_for_reactions": "None of the sorts of reaction that we search suits this molecule and face, so only its binding was calculated. That doesn't show that it can't react.", "states": "All of these are r²SCAN+rVV10's, unless a key names another method. An atom's number is its place in the cell, and a bonded neighbour is any atom within about 1.3 times the sum of the covalent radii, which at a saddle can be a mere contact. An imaginary wavenumber is from DFT's curvature along a direction that the optimiser's model gave, so its size is a lower limit. A slab's gap and edges are those of the whole thin slab at its k-points, surface states and underside included, so they aren't the material's own. Where a molecule has no bound empty level, its LUMO is a state of its box. The dipole is the whole cell's, and is positive where its positive end is on top. Positions are those of the molecule and the atoms that hold it, with the vacuum along +z."}, "known_errors": ["This method's transition states missed our check against measurements: r²SCAN+rVV10 put 18 of 19, mostly of small molecules on silicon and metals, lower against the gas than experiments do, and was off by 0.38 eV on average (76% of their mean size, or 3.7 decades in a rate at 250 °C), and rev-vdW-DF2 by 0.30 eV (59%). A second check judged r²SCAN+rVV10's mean errors by pass marks that we fixed beforehand. Its measurements are mostly of small molecules, and its desorptions mostly of weakly bound ones, near 200 K. The 55 free-energy barriers to desorption from metals were 22% off, mostly too high, which passes, but is no better than guessing one value for all (rev-vdW-DF2 was 30% off, mostly too low, and misses). Without Au and Ag r²SCAN+rVV10's error is 32%, which would miss. The 31 on bare oxides and graphite were 18% off, which passes (rev-vdW-DF2 was 29% off, and misses). The 20 prefactors of desorption were 1.5 decades off, mostly too high, which only just passes, but is no better than guessing one value for all. The 16 free-energy barriers to a first reaction on metals were 26% off, mostly too low, which misses (rev-vdW-DF2 was 26% off, mostly too low, and misses). The 14 free-energy barriers to a layer's decomposition on metals were 51% off, mostly too high, which misses, and is no better than guessing one value for all (rev-vdW-DF2 was 50% off, and misses). The worst was four times too high, in a perfect layer that left its fragments no free site, and 3 more layers gave no value. The 10 chances that a precursor reacts at a collision were 4.2 decades off, too high in 8, which misses, and is no better than guessing one value for all (rev-vdW-DF2 was 4.0 decades off, too high in 8, and misses). About half of those references are our estimates from the dose that saturates a face, whereas the calculation is for its best site. The 12 chances that H₂ or CH₄ reacts at a collision with a metal were 1.6 decades off, too high in 12, which passes (rev-vdW-DF2 was 1.0 decades off, too high in 10, and passes). The 43 full layers' densities were 27% off, which misses. On metals the outcome was right for 42 of 43 molecules that react on heating, and 18 of 27 that leave whole, which misses. Another 5 of its slowest cases hadn't ended. No rate was checked for a precursor of Mo, Ru or Hf, on a native oxide, or for any precursor on a layer.", "In r²SCAN+rVV10, 39 bound states moved by 0.02 eV on average (1% of the binding), and by 0.2 eV at most. The tops of 34 fastest reactions moved by 0.11 eV (11% of the barrier): four were lower by 0.1 to 0.5 eV, and three were higher, the worst by 0.8 and 1.2 eV. Once a slower reaction's top fell by 0.5 eV, which made it the fastest. Both searches share their potentials and their rules for sites, so they can miss the same path.", "Outside the rates, energies are electronic ones, extrapolated to no smearing, with no zero-point, thermal or entropy terms and no spin–orbit coupling. They hold for this slab and coverage, and the slab's size wasn't varied for this case.", "The face is one ideal slab, without steps, defects or impurities other than any that its description names, and it carries one such molecule in each cell.", "These are calculated steps on ideal slabs, and no forecast of whether or where a film grows, even where the methods agree. A rule that we built on such steps called 22 of 50 published cases of selective deposition rightly (44%), where always saying “no selectivity” gets 25."], "doubts": ["This is one patch of 1.2 nm² of one glass, whose sites differ from each other and from other patches'."], "binding": {"value": {"quantity": "adsorption energy, which is negative where it binds. With its sign turned it's the barrier to desorption, if none lies in the way of adsorption", "eV": {"r²SCAN+rVV10": -0.78, "HSE06-D3(BJ)": -0.97, "optB88-vdW": -0.83, "rev-vdW-DF2": -0.63, "ωB97M-V": -0.86}, "agreement": "The slab's 5 methods with dispersion agree on the sign, and span 0.34 eV, or 44% of r²SCAN+rVV10's value."}, "relaxed_poses_above_the_lowest_in_r²SCAN+rVV10_eV": "0.00, 0.01, 0.01, 0.04, 0.07, 0.08. These are the relaxations' own energies, before any search for a lower magnetic state.", "held_by": "no bond or hydrogen bond, going by distances", "shortest_distances_Å": {"its S to the face's Hf": 3.26}, "states": {"the surface alone": {"bonded_neighbours_Å": {"Hf71": "O100 2.00, O56 2.04, O80 2.06, O70 2.12, O67 2.20, O61 2.25", "Hf73": "O59 1.95, O63 2.05, O76 2.08, O77 2.09, O66 2.20, O67 2.23"}, "bader_charges_e": {"Hf71": 2.71, "Hf73": 2.67}, "gap_eV": {"r²SCAN+rVV10": 4.29, "HSE06-D3(BJ)": 5.31}, "band_edges_from_the_vacuum_eV": {"r²SCAN+rVV10": {"highest_filled": -5.69, "lowest_empty": -1.4}, "HSE06-D3(BJ)": {"highest_filled": -6.39, "lowest_empty": -1.07}}, "dipole_e_Å": 0.45}, "the free molecule": {"bonded_neighbours_Å": {"S109": "C108 1.71, C110 1.71", "H113": "C108 1.08"}, "bader_charges_e": {"S109": 0.26, "H113": 0.06}, "homo_lumo_gap_eV": {"r²SCAN+rVV10": 4.88, "HSE06-D3(BJ)": 5.65}}, "the bound molecule": {"bonded_neighbours_Å": {"Hf71": "O100 2.00, O56 2.04, O80 2.06, O70 2.13, O67 2.20, O61 2.24", "Hf73": "O59 1.96, O63 2.06, O76 2.07, O77 2.10, O66 2.20, O67 2.25", "S109": "C108 1.71, C110 1.71", "H113": "C108 1.08"}, "bader_charges_e": {"Hf71": 2.71, "Hf73": 2.67, "S109": 0.21, "H113": 0.12, "sum over the atoms from the gas": 0.01}, "gap_eV": {"r²SCAN+rVV10": 4.15, "HSE06-D3(BJ)": 5.22}, "dipole_e_Å": 0.46}}, "vibrations": {"method": "r²SCAN+rVV10, harmonic, with imaginary wavenumbers written as negative", "moving_atoms": "C4H4S", "zero_point_energy_less_the_reactants_eV": 0.02, "wavenumbers_per_cm": [3244, 3220, 3194, 3179, 1528, 1437, 1382, 1271, 1108, 1089, 1058, 928, 894, 886, 851, 763, 756, 701, 622, 587, 465, 108, 72, 66, 61, 49, 33]}, "positions_Å": "O56 7.02 -3.93 13.47; O59 6.98 -0.36 13.51; O61 8.58 -6.11 14.77; O63 8.86 1.71 14.20; O66 6.59 1.89 15.14; O67 8.25 -2.06 14.84; O70 6.20 -5.54 15.85; Hf71 7.73 -4.13 15.37; Hf73 7.93 0.14 15.16; O76 9.94 -0.30 15.39; O77 6.51 -0.16 16.68; O80 9.77 -3.98 15.62; O100 6.97 -3.22 16.98; C106 10.39 3.78 18.79; C107 9.23 4.49 18.41; C108 8.34 3.72 17.72; S109 8.93 2.12 17.55; C110 10.38 2.48 18.38; H111 11.21 4.21 19.36; H112 9.07 5.54 18.61; H113 7.40 3.99 17.25; H114 11.13 1.71 18.52"}, "rates": {"about": "Rates are by transition-state theory, from each named method's energies on r²SCAN+rVV10's structures, with a value for each temperature. The spread is the range of the methods' logarithms. rev-vdW-DF2 and optB88-vdW are close kin, so their agreement shows little. Gases are ideal, with their translation, rigid rotation, symmetry number and spin. Calculated vibrations are r²SCAN+rVV10's harmonic ones, of the whole molecule and of the surface's light atoms that it engages. A small imaginary one counts as real, and any under 50 cm⁻¹ is raised to that. Every site is taken to cover 0.2 nm², to match the calculated one, to ignore its neighbours and to trap each molecule that strikes it while it's empty. Desorption follows from that by detailed balance. “At once” marks a constant over kT/h, about 10¹³ s⁻¹, where this theory fails and no spread is given. Tunnelling, other conformers and a weakly bound molecule's free gliding are left out, so the spread isn't the whole error. These are single steps on an ideal face, and not rates of growth.", "celsius": [150, 250, 350, 450], "gas_pressure_Pa": 10, "log10_collisions_with_a_site_per_second": [4.4, 4.4, 4.4, 4.3], "the_whole_molecule": {"vibrations": "calculated", "entropy_of_adsorption_J_per_mol_K_at_250_C_and_1_bar": -148, "desorption": {"log10_prefactor_per_second_at_250_C": 15.9, "arrhenius_activation_energy_eV_at_250_C": {"r²SCAN+rVV10": 0.67, "rev-vdW-DF2": 0.52, "optB88-vdW": 0.72, "HSE06-D3(BJ)": 0.86, "ωB97M-V": 0.75}, "log10_rate_constant_per_second": {"r²SCAN+rVV10": [7.9, 9.4, 10.4, 11.2], "rev-vdW-DF2": [9.6, 10.9, 11.7, 12.2], "optB88-vdW": [7.3, 9.0, 10.1, 10.8], "HSE06-D3(BJ)": [5.7, 7.6, 9.0, 9.9], "ωB97M-V": [6.9, 8.6, 9.8, 10.6], "spread": [3.9, 3.3, 2.7, 2.3]}}, "log10_share_of_sites_taken_if_it_did_not_react": {"r²SCAN+rVV10": [-3.4, -5.0, -6.1, -6.8], "rev-vdW-DF2": [-5.2, -6.5, -7.3, -7.9], "optB88-vdW": [-2.8, -4.6, -5.7, -6.5], "HSE06-D3(BJ)": [-1.2, -3.2, -4.6, -5.5], "ωB97M-V": [-2.5, -4.2, -5.4, -6.3], "spread": [4.0, 3.3, 2.7, 2.4]}}}, "run_times": ["placing of the adsorbate's starts, by geometry alone: 3 s on 4 vCPUs (AMD EPYC).", "relaxations with a learned potential, and not DFT, 2 runs (114 atoms): 2 to 52 s each on one shared H100.", "anneals by molecular dynamics, and relaxations with a learned potential, and not DFT (114 atoms): 38 s on one shared H100.", "search for poses with the learned potential PET-MAD-S 1.6.0 and D3 (114 atoms): 1,060 s on 16 vCPUs (Intel Xeon).", "r²SCAN+rVV10 relaxation, with the learned potential PET-MAD choosing the steps, 8 runs (105 to 114 atoms): 45 to 103 s each on 16 vCPUs (AMD EPYC).", "r²SCAN+rVV10 single point, with a search for lower electronic states, 3 runs (105 to 114 atoms): 84 to 242 s each on 16 vCPUs (AMD EPYC, Intel Xeon).", "r²SCAN+rVV10 relaxation of a molecule in the DFT code, with the learned potential PET-MAD choosing the steps (9 atoms): 40 s on 8 vCPUs (Intel Xeon).", "r²SCAN+rVV10 single point of a molecule in the DFT code, with a search for lower electronic states (9 atoms): 29 s on 8 vCPUs (AMD EPYC).", "r²SCAN+rVV10 force constants by finite differences in the DFT code, 2 runs (114 atoms): 484 to 576 s each on 16 vCPUs (AMD EPYC).", "r²SCAN+rVV10 force constants by finite differences in the DFT code (9 atoms): 503 s on 8 vCPUs (Intel Xeon).", "rev-vdW-DF2 single point, with a search for lower electronic states, 2 runs (105 to 114 atoms): 45 to 80 s each on 16 vCPUs (AMD EPYC).", "optB88-vdW single point, with a search for lower electronic states, 2 runs (105 to 114 atoms): 53 to 90 s each on 16 vCPUs (AMD EPYC, Intel Xeon).", "HSE06-D3(BJ) single point, with a search for lower electronic states (105 atoms): 22 s on one H200.", "ωB97M-V single point, with a search for lower electronic states (105 atoms): 43 s on one H200.", "rev-vdW-DF2 single point of a molecule in the DFT code, with a search for lower electronic states (9 atoms): 38 s on 8 vCPUs (Intel Xeon).", "optB88-vdW single point of a molecule in the DFT code, with a search for lower electronic states (9 atoms): 37 s on 8 vCPUs (Intel Xeon).", "HSE06-D3(BJ) single point of a molecule in the DFT code, with a search for lower electronic states (9 atoms): 62 s on 8 vCPUs (Intel Xeon).", "ωB97M-V single point of a molecule in the DFT code, with a search for lower electronic states (9 atoms): 159 s on 8 vCPUs (Intel Xeon).", "HSE06-D3(BJ) single point, with a search for lower electronic states (114 atoms): 1,047 s on 16 vCPUs (Intel Xeon).", "ωB97M-V single point, with a search for lower electronic states (114 atoms): 1,530 s on 16 vCPUs (AMD EPYC)."]}